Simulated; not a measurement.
{"property": "adsorption energy", "adsorbate": "O2", "adsorbate_name": "oxygen", "adsorbate_formula": "O2", "surface": "bare α-Al₂O₃(0001)", "series": ["Adsorption of light diatomic gases on bare α-Al₂O₃(0001), changing the molecule", "Adsorption of oxidants on bare α-Al₂O₃(0001), changing the oxidant", "Adsorption of O2 on bare oxides, changing the oxide", "Adsorption of O2 on bare Al₂O₃, changing its form and face", "Adsorption of O2 on α-Al₂O₃(0001), changing how the surface is ended"], "definition": "The energy of the slab with one adsorbate, less those of the relaxed clean slab and the free adsorbate, so that a negative one means binding. It has no zero-point, thermal or spin–orbit term.", "method": "Plane-wave PAW DFT, with a dipole correction and Gaussian smearing of 0.01 eV, extrapolated to none. r²SCAN+rVV10 relaxed the slabs at a cutoff of 570 eV with the Γ point. rev-vdW-DF2, RPBE-D3, HSE06-D3 and ωB97M-V are self-consistent single points on those structures, at 510 eV (570 for ωB97M-V). D3 is the dftd3 library's, with zero damping for RPBE and Becke–Johnson damping for HSE06. The free adsorbate is in a box, at Γ. The DFT code's cutoffs are the middle of a smooth edge, and its single points have its search for lower electronic states. Its runs with the adsorbate are spin-polarised, with a free moment.", "slab": "The slab was cut from the bulk crystal, with 4 Al–O₃–Al layers, of which the lowest is held. Its back is bare and relaxed. Its cell has 56 Al and 84 O, and one adsorbate on one side, which is 0.73 per nm².", "search": "The learned potential PET-MAD with D3 proposed poses from 80 starts and 24 further moves. DFT took a few steps in 9 trials, starting with 0 or 2 unpaired electrons, and went on to relax 3. The search was for the whole molecule, and didn't look for its reactions, whose products may lie much lower. Starts were put in contact, so a barrier may lie between the gas and a structure here.", "known_errors": "Against 25 measured energies of small molecules on bare MgO, TiO₂ and ZnO, r²SCAN+rVV10 passed our check. It missed them by 0.12 eV on average (20% of their mean), always binding too strongly, and changes between like cases by 0.08 eV (23%). The other methods' errors in the energies were 9% in rev-vdW-DF2, 17% in RPBE-D3, 24% in HSE06-D3 and 19% in ωB97M-V. None of those adsorbates was a radical or a reactive fragment, so this case counts as unchecked. In 76 adsorptions of molecules on silicon and, less often, its oxide and nitride, mostly weak ones, the mean differences from our values corrected to CCSD(T) were 8% (0.05 eV) for r²SCAN+rVV10, 10% for rev-vdW-DF2, 12% for ωB97M-V, 15% for RPBE-D3 and 17% for HSE06-D3. In 70 random cases, two searches that were at least as thorough as this one differed by over 0.05 eV in five (by up to 1.2 eV, or about 50%), and in a sixth only one of them found a minimum with the molecule whole. So a lower structure is missed in a few per cent or more. In 25 cases, 1.3 to 2 times the area moved the energy by 0.02 eV on average (1%), and 0.19 at most. In 27 cases on nine crystalline faces, a slab half as thick again moved it by 0.01 eV on average (1%) and 0.08 at most, but on rutile TiO₂(110) the thickness moved it by up to 0.3 eV (12%).", "adsorption_energy_eV": {"r²SCAN+rVV10": -0.32, "rev-vdW-DF2": -0.27, "RPBE-D3": -0.19, "HSE06-D3": -0.23, "ωB97M-V": -0.26}, "agreement": "The 5 functionals agree on the sign. They span 0.13 eV, or 41% of r²SCAN+rVV10's value.", "in_r²SCAN+rVV10": {"geometry": {"about": "A bond here is a distance within 0.4 Å of the sum of two covalent radii, or 0.3 Å with H.", "binding": "1 of its O is bonded to 1 Al of the surface.", "bonds_to_the_surface": {"adsorbate O to surface Al (which had bonds to 3 O)": {"ang": [2.15], "bond_index_ICOBI": [0.25]}}, "height_of_its_lowest_O_over_the_outermost_Al_and_O_ang": 2.39, "its_most_changed_bonds_free_and_adsorbed_ang": {"O–O": [[1.205, 1.208]]}, "largest_move_in_the_slab_but_for_H_ang": {"Al": 0.15}, "shortest_distance_to_its_periodic_images_ang": 11.57}, "parts_of_the_energy_eV": {"straining_the_slab": 0.05, "straining_the_adsorbate": 0.0, "joining_the_two_in_those_shapes": -0.37}, "rVV10's_term_within_the_whole_eV": -0.1, "bader_charges_e": {"net_on_the_adsorbate's_atoms": -0.04, "at_its_closest_bonds_before_and_after": {"adsorbate O": [0.0, -0.14], "surface Al (which had bonds to 3 O)": [2.55, 2.57]}}, "dipole_of_the_free_adsorbate_debye": 0.0, "shift_of_the_vacuum_level_on_adsorption_eV": -0.26, "moments_muB": {"free_adsorbate": 2.0, "clean_slab": 0.0, "slab_with_the_adsorbate": 2.0, "of_which_on_the_adsorbate_by_hirshfeld": 1.92}, "vibrations": {"about": "Harmonic and unscaled. The slab is fixed but for atoms bonded to the adsorbate (unless 6.5 or more times as heavy as their partner), so some modes are partly the slab's. The zero-point change is with all of it fixed. The adsorbed list has only modes with over 12% of their kinetic energy on the adsorbate. Modes against the surface are rough, and those under 100 cm⁻¹ aren't listed.", "free_per_cm": [1627], "adsorbed_per_cm": [1577, 217, 126], "change_of_zero_point_energy_on_adsorption_eV": 0.03}, "structure": {"about": "In Å, from the slab's nearest atom, with z along the outward normal.", "cell_ang": [[12.576, 0.0, 0.0], [-6.288, 10.891, 0.0], [0.0, 0.0, 24.0]], "adsorbate": ["O 1.00 0.84 2.66", "O 0.16 0.15 2.14"], "nearest_atoms_of_the_slab": ["Al 0.00 0.00 0.00", "O -0.27 1.65 -0.30", "O 1.56 -0.58 -0.30", "O -1.29 -1.06 -0.29", "O 2.29 2.04 -0.28", "O -2.91 0.97 -0.28", "O 0.62 -3.00 -0.28", "Al 2.69 0.52 -1.16", "Al -1.79 2.07 -1.16", "O 0.68 4.07 -0.29"]}}, "orbital_levels_from_the_vacuum_eV": {"about": "A thin slab's edges differ from a thick crystal's, and may be those of either face. An empty level within 1.2 eV of the vacuum is left out.", "r²SCAN+rVV10": {"clean_slab_over_the_whole_zone": {"highest_filled": -6.63, "lowest_empty": -1.29}, "free_adsorbate": {"highest_filled": -7.38, "lowest_empty": -3.94}, "with_the_adsorbate_on_the_mesh": {"highest_filled": -6.39, "lowest_empty": -5.5, "shares_of_those_on_the_adsorbate": [0.0, 0.93]}}, "HSE06": {"clean_slab_over_the_whole_zone": {"highest_filled": -7.37}, "free_adsorbate": {"highest_filled": -8.58, "lowest_empty": -3.29}, "with_the_adsorbate_on_the_mesh": {"highest_filled": -7.07, "lowest_empty": -4.87, "shares_of_those_on_the_adsorbate": [0.0, 0.94]}}}, "runs_below": "They are those on the slab with its adsorbate, and any that ran out of memory. The references' had like inputs, and are left out with their warnings. The first steps were stopped after six on purpose, which the DFT code can call a failure.", "run_times": ["search for poses with the learned potential PET-MAD-S 1.6.0 and D3 (142 atoms): 990 s on 16 vCPUs (Intel Xeon).", "r²SCAN+rVV10 first steps from several poses in the DFT code, 2 runs (142 atoms): 422 to 499 s each on 8 vCPUs (AMD EPYC).", "r²SCAN+rVV10 relaxation, 3 runs (142 atoms): 107 to 251 s each on 8 vCPUs (AMD EPYC).", "r²SCAN+rVV10 forces at displaced structures, for vibrations, in the DFT code (142 atoms): 1,132 s on 8 vCPUs (AMD EPYC).", "r²SCAN+rVV10 single point (142 atoms): 773 s on 8 vCPUs (AMD EPYC).", "rev-vdW-DF2 and RPBE single points (142 atoms): 919 s on 8 vCPUs (AMD EPYC).", "HSE06 single point (142 atoms): 25 s on one H200.", "ωB97M-V single point (142 atoms): 56 s on one H200."]}